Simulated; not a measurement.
{"step": "Al(N(CH3)3)* → Al* + N(CH3)3*", "face": "Ni₂Al₃(10-11)", "about": "Part of a network of reactions for the thermal atomic layer deposition of Ni2Al3 on itself. The slab was cut from the crystal at rev-vdW-DF2's lattice (a = 4.023, c = 4.895 Å), and is 8.5 Å thick, with its lowest 56% of atoms held and Al outermost. In rev-vdW-DF2 it had the lowest surface energy of 27 endings of 9 low-index faces that aren't polar, each in its smallest cell, at chemical potentials midway between those of the film's equilibria with its two neighbouring solids. In rev-vdW-DF2's tests of this slab with Cl, CO and an adatom, a finer k-mesh than the energies' moved an energy of adsorption by up to 0.01 eV (0.9%), a wider cell (where the site was the same) by 0.01 eV (0.9%), and more held layers by 0.04 eV (2.9%), where the percentages are of those energies' mean size.", "method": "Plane-wave PAW DFT in our DFT code. rev-vdW-DF2 made the structures and vibrations, from starts that learned potentials proposed, and r²SCAN+rVV10, optB88-vdW and RPBE are single points on those structures. optB88-vdW is close kin to rev-vdW-DF2, so their agreement shows little, and RPBE has no dispersion, so it binds large fragments too weakly. A star marks what is adsorbed. Each fragment is alone in its cell on a clean face, where a film that grows is crowded and rough. Energies are electronic, with no zero-point energy unless they say so. The slab is Al60Ni30, with its lowest 50 atoms held, in a cell of 1.21 nm² by 27.5 Å, with a dipole correction. Its k-mesh is 2×2 shifted for structures and 3×3 for energies, which are extrapolated from a Gaussian smearing of 0.2 eV. Each energy had a search for lower electronic states. rev-vdW-DF2's also tested for a magnet, and the other methods have spin only where it found one. Wavenumbers are with the slab held still, so by the reduced mass the stretch of a bond to one of its atoms is too low, by up to about half where that atom is much the lighter. Reactants and products are each at their lowest found, and apart, from runs that aren't among those timed here. Atoms count as bonded within 1.22 times the sum of their covalent radii plus 0.1 Å, and hollows of different stacking aren't told apart.", "search": "The learned potential PET-MAD began 18 scans and 40 guesses with the bonds half made, and refined the lowest, which it also tried at 24 other places. Another learned potential climbed from 32 copies of the lowest tops. DFT tried 2 of the lowest paths, and a lower one may exist. Moves between sites and conformers are taken to be faster than the step. One calculator jumped between all these structures, which is the likely cause of any warning on its trajectory's energy.", "known_errors": ["Against 15 barriers of small molecules on Ru, Rh, Ir and NiAl, derived from measurements (three are those of functionals that match molecular beams, one of them RPBE), the mean absolute error was 0.41 eV (46% of the mean size) in rev-vdW-DF2, 0.50 (55%) in r²SCAN+rVV10, 0.35 (39%) in optB88-vdW and 0.16 (18%) in RPBE. On average rev-vdW-DF2 put the 7 from the gas 0.56 eV (77%) too low, the 5 splittings on the surface 0.29 eV (31%) too low and the 3 recombinations 0.28 eV (22%) too high. In rev-vdW-DF2, 29 differences between them of over 0.2 eV (0.87 on average) were 58% off, and 86% had the right sign. So rev-vdW-DF2 missed our pass mark (0.2 eV and 25%, with differences under 50% off and 85% right in sign). RPBE met it. Trends between faces are barely tested. No measured case had a halogen, a precursor or a large ligand, or was on Mo or a silicide.", "In all 26 whole reactions that were checked against tabulated enthalpies (of metal halides, carbonyls and RuO₄), all four methods put the way from the gaseous precursor to the film too far uphill, by a mean 1.6 to 1.9 eV a molecule (47% to 57% of the mean size). Their spread doesn't show this error, and how it's shared among the steps is unknown.", "A random 162 steps were searched again on PET-MAD alone, about three times as hard and from another seed. In rev-vdW-DF2 its top was over 0.1 eV lower (about 14% of a typical barrier) in 24, and that much higher in 11. Only 10 of the lower ones were converged saddles that lead to the products, and those were at most 0.5 eV lower.", "As a test of the program alone, VASP made r²SCAN+rVV10 single points on the same structures for 1099 steps of smaller fragments without spin. Its barriers differed from our DFT code's by a mean 0.004 eV (0.6% of their mean size), and by at most 0.03."], "outcome": "The top is a saddle that was converged on DFT's forces, with a negative curvature along its mode. DFT relaxations from its two sides gave the structures before and after it. Those could stop at 0.05 eV/Å, so either may be a shelf and no true minimum.", "top_above_the_reactants_eV": {"rev-vdW-DF2": 0.68, "r²SCAN+rVV10": 0.83, "optB88-vdW": 0.65, "RPBE": 0.66, "range": "0.18 eV, 26% of their mean size (0.18 eV without RPBE)"}, "reaction_energy_eV": {"rev-vdW-DF2": -0.09, "r²SCAN+rVV10": -0.04, "optB88-vdW": -0.09, "RPBE": 0.21, "range": "0.30 eV, 279% of their mean size (0.05 eV without RPBE)", "signs": "differ, but only by RPBE's"}, "rates": {"about": "By transition-state theory, at kT/h over the highest in free energy of the top and the two sides, with no tunnelling, diffusion or count of equivalent paths. Where two fragments meet, a constant is per site, and is to be multiplied by both coverages. The adsorbate's atoms vibrate harmonically on a rigid slab, with imaginary modes and those under 50 cm⁻¹ raised to that, which understates the entropy of what is loosely bound.", "°C": [200, 300, 400], "forward": {"rev-vdW-DF2_zero_point_change_to_the_top_eV": -0.07, "rev-vdW-DF2_prefactor_over_the_top_at_300_°C_per_s": "2.3e+13", "log10_rate_constant_per_s": {"rev-vdW-DF2": [6.8, 8.0, 8.8], "r²SCAN+rVV10": [5.1, 6.6, 7.7], "optB88-vdW": [7.1, 8.3, 9.1], "RPBE": [7.0, 8.2, 9.0], "range": [2.0, 1.7, 1.4], "range_without_RPBE": [2.0, 1.7, 1.4]}}, "backward": {"rev-vdW-DF2_zero_point_change_to_the_top_eV": -0.06, "rev-vdW-DF2_prefactor_over_the_top_at_300_°C_per_s": "8.3e+13", "log10_rate_constant_per_s": {"rev-vdW-DF2": [6.3, 7.7, 8.7], "r²SCAN+rVV10": [5.2, 6.8, 7.9], "optB88-vdW": [6.6, 7.9, 8.9], "RPBE": [9.7, 10.5, 11.0], "range": [4.5, 3.7, 3.1], "range_without_RPBE": [1.4, 1.1, 1.0]}}}, "in_rev-vdW-DF2": {"apart": {"Al(N(CH3)3)*": "Al to 4 Al", "Al*": "Al to 4 Al", "N(CH3)3*": "N to 1 Al"}, "along_the_path": {"before": {"eV_against_the_top_on_the_structures_mesh": -0.67, "parting_Al1–N6_Å": 2.1, "bonded": "Al to 4 Al"}, "top": {"eV_against_the_top_on_the_structures_mesh": 0.0, "parting_Al1–N6_Å": 3.43, "bonded": "Al to 4 Al"}, "after": {"eV_against_the_top_on_the_structures_mesh": -0.77, "parting_Al1–N6_Å": 4.67, "bonded": "Al to 4 Al; N to 1 Al"}}, "at_the_top": {"bonds_to_the_slab_Å": {"Al1–Al(s)": [2.62, 2.63, 2.64, 2.66]}, "own_bonds_Å": {"C2–N6": 1.45, "N6–C7": 1.45, "N6–C11": 1.45}, "bader_charge_e": -0.05, "bader_charges_e": {"Al1": 0.0, "C2": 0.34, "N6": -0.97, "C7": 0.34, "C11": 0.33}, "work_function_eV": {"clean": 3.87, "with_it": 3.7}, "largest_move_of_a_slab_atom_Å": 0.32, "wavenumbers_cm-1": "47i 32 39 51 69 79 194 200 233 251 265 270 354 414 416 816 1029 1030 1034 1076 1080 1160 1259 1262 1381 1389 1420 1421 1424 1429 1440 1451 1455 2807 2815 2827 2930 2952 2958 2980 2997 3005", "structure_Å": "Al1 0.00 0.00 1.83; C2 3.31 -0.89 3.98; H3 2.89 0.12 4.10; H4 4.03 -0.86 3.14; H5 3.87 -1.15 4.90; N6 2.24 -1.83 3.68; C7 1.24 -1.86 4.73; H8 0.83 -0.86 4.89; H9 1.66 -2.22 5.70; H10 0.42 -2.53 4.44; C11 2.77 -3.16 3.40; H12 3.28 -3.61 4.29; H13 3.50 -3.11 2.58; H14 1.95 -3.83 3.11; Al(s) 1.01 1.69 0.04; Al(s) -1.05 -1.76 0.17; Al(s) -1.69 1.11 0.13; Al(s) 1.75 -0.95 0.13"}}, "run_times": ["a search for a fragment's poses with the learned potential PET-MAD (104 atoms): 615 s on 16 vCPUs (AMD EPYC).", "a search for a step's saddles with the learned potential PET-MAD (104 atoms): 1,714 s on 16 vCPUs (Intel Xeon).", "rev-vdW-DF2 search for a saddle and its ends in our DFT code, with the learned potential PET-MAD choosing the steps, 2 runs (104 atoms): 154 to 1,451 s each on 16 vCPUs (AMD EPYC).", "rev-vdW-DF2 relaxation of a slab in our DFT code (90 atoms): 31 s on 16 vCPUs (AMD EPYC).", "rev-vdW-DF2 single point on a slab in our DFT code, with a search for lower electronic states, 3 runs (90 to 104 atoms): 22 to 587 s each on 16 vCPUs (AMD EPYC, Intel Xeon).", "r²SCAN+rVV10 single point on a slab in our DFT code, with a search for lower electronic states, 2 runs (90 to 104 atoms): 209 to 217 s each on 16 vCPUs (Intel Xeon).", "optB88-vdW single point on a slab in our DFT code, with a search for lower electronic states, 2 runs (90 to 104 atoms): 69 to 123 s each on 16 vCPUs (AMD EPYC, Intel Xeon).", "RPBE single point on a slab in our DFT code, with a search for lower electronic states, 2 runs (90 to 104 atoms): 40 to 205 s each on 16 vCPUs (AMD EPYC, Intel Xeon).", "searches for saddles and their ends with a learned potential, and not DFT (104 atoms): 23 s on one shared H100.", "rev-vdW-DF2 force constants of an adsorbate by finite differences in our DFT code, 3 runs (104 atoms): 602 to 1,152 s each on 16 vCPUs (AMD EPYC, Intel Xeon)."]}